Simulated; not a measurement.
{"formula": "Ca4MgPt", "space_group": "F-43m", "property": "electric field gradients and quadrupole couplings", "method": {"name": "r²SCAN", "program": "dft", "known_error": "These runs use's own PAW data, which differ from the ground state's."}, "notes": ["The gradients are for atoms at rest. Vzz is the tensor's principal value of largest size. A coupling is the size of eQVzz/h, for the isotope's tabulated quadrupole moment Q (Stone, IAEA, INDC(NDS)-0833, 2021). A site's number counts its element's sites in the structure's order.", "Spin–orbit coupling is left out, which can move the gradients at and beside Pt. In our tests it moved some heavy elements' by next to nothing, and Bi's in Bi₂Se₃ by over half.", "We haven't compared a gradient at Pt with measurement, so the known error doesn't cover it."], "caution": "Some of these results are doubtful; see the notes after them.", "values": {"sites": {"Ca1": {"Vzz_1e21_V_per_m2": 0.43, "asymmetry": 0.0, "isotope": "43Ca", "quadrupole_coupling_size_MHz": 0.42, "highest_NQR_line_MHz": 0.09}, "Ca2": {"Vzz_1e21_V_per_m2": -0.51, "asymmetry": 0.45, "isotope": "43Ca", "quadrupole_coupling_size_MHz": 0.502, "highest_NQR_line_MHz": 0.105}, "Ca3": {"Vzz_1e21_V_per_m2": -3.16, "asymmetry": 0.09, "isotope": "43Ca", "quadrupole_coupling_size_MHz": 3.12, "highest_NQR_line_MHz": 0.667}, "Mg": {"Vzz_1e21_V_per_m2": -0.68, "asymmetry": 0.0, "isotope": "25Mg", "quadrupole_coupling_size_MHz": 3.27, "highest_NQR_line_MHz": 0.981}, "Pt": {"Vzz_1e21_V_per_m2": 13.4, "asymmetry": 0.0, "Vzz_axis": "along ⟨111⟩"}}}, "structure": {"cell": {"a": 14.392}, "sites": [["Ca", "16e", 0.0928, 0.0928, 0.0928], ["Ca", "24f", 0.3037, 0, 0], ["Ca", "24g", 0.5583, 0.25, 0.25], ["Mg", "16e", 0.3273, 0.3273, 0.3273], ["Pt", "16e", 0.8887, 0.8887, 0.8887]], "relaxed_in": "r²SCAN", "starting_structure": "a guess, made by putting other elements into another crystal's structure, and relaxing or resizing it with learned potentials"}, "ground_state": {"method": "r²SCAN", "program": "dft", "energy_above_hull_meV_per_atom": 9, "magnetic_order": "none"}, "notes_on_the_results": {"notes": ["Among the atoms of Pt, Vzz lies along 4 different directions.", "By Löwdin's projections in the DFT code, Pt's d orbitals hold 9.23 electrons, and dxy + dx²−y² − (dxz + dyz)/2 − dz² is 0.00, with z along the axis of Vzz. These counts move charge from anions to cations, so they compare only between sites with like neighbours, and to about 0.03 electron. A positive imbalance makes Vzz more positive, but uneven p orbitals, which aren't counted, often outweigh it.", "The gradient at Pt is what is left of large parts that cancel.", "At Ca1, Ca2, Ca3 and Mg, a coarser mesh of k-points may change the gradient by up to a quarter, or by 0.04 × 10²¹ V/m² where it is small."]}, "run_times": {"this_property": ["r²SCAN single point with electric field gradients (24 atoms, 7×7×7 k-mesh): 86 s on 4 vCPUs (Intel Xeon).", "r²SCAN single point with electric field gradients on a coarser k-mesh as a check (24 atoms, 5×5×5 k-mesh): 42 s on 4 vCPUs (Intel Xeon).", "r²SCAN single point (24 atoms, 5×5×5 k-mesh): 26 s on 16 vCPUs (Intel Xeon).", "Together these used 15 vCPU-minutes."]}}